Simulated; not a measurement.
{"formula": "Ca2Rh2Si", "space_group": "C2/c", "property": "Bader charges", "method": {"name": "r²SCAN, with Bader's analysis of the density", "program": "our DFT code", "known_error": "In our tests on over 100 crystals, our DFT code's and VASP's mean charges of an element differed by 0.01 e in the median, and by about 0.3 e at most, in perchlorates, where our DFT code's match a calculation with all the electrons."}, "notes": ["A Bader charge is not an oxidation state: in a salt it's usually smaller, and in an alloy it also counts how the atoms share the space.", "Our own script averages the atoms' charges, and gives any maximum of the density on a bond between two like atoms of a non-metal or metalloid to those atoms.", "Electrons between the atoms, as in an electride, count as an atom's unless the density has a maximum there."], "structure": {"cell": {"a": 9.974, "b": 5.708, "c": 7.2, "beta": 101.22}, "sites": [["Ca", "8f", 0.1465, 0.1283, 0.1421], ["Rh", "8f", 0.127, 0.3681, 0.5096], ["Si", "4e", 0, 0.5781, 0.25]], "relaxed_in": "r²SCAN", "starting_structure": "a calculated one from the Alexandria database"}, "values": {"mean_charges_e": {"Ca": 1.34, "Rh": -1.52, "Si": 0.37}, "mean_basin_volumes_Å3": {"Ca": 14.2, "Rh": 27.2, "Si": 17.9}}, "ground_state": {"method": "r²SCAN", "program": "our DFT code", "energy_above_hull_meV_per_atom": 0, "magnetic_order": "none"}, "run_times": {"this_property": ["Our DFT code, r²SCAN single point with Bader charges (10 atoms, 480 k-points): 11 s on 16 vCPUs (AMD EPYC)."]}}